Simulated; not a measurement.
{"formula": "Mg2BiH", "space_group": "Pnma", "property": "electric field gradients and quadrupole couplings", "method": {"name": "r²SCAN", "program": "dft", "known_error": "In our tests on 74 crystals, 83 quadrupole couplings of various elements lay typically 10% from the measured ones, and within 25% four times in five, though small ones can be far off."}, "notes": ["The gradients are for atoms at rest. Vzz is the tensor's principal value of largest size. A coupling is the size of eQVzz/h, for the isotope's tabulated quadrupole moment Q (Stone, IAEA, INDC(NDS)-0833, 2021, and for Bi arXiv:2503.19488). A site's number counts its element's sites in the structure's order. The gradients are calculated with harder PAW data than usual, which can change the gradients at elements other than Bi by about a tenth.", "Spin–orbit coupling is left out, which can move the gradients at and beside Bi. In our tests it moved some heavy elements' by next to nothing, and Bi's in Bi₂Se₃ by over half.", "Our tests had no ²H.", "The remaining notes are on the crystal's structure and ground state.", "Without spin–orbit coupling, the gap in r²SCAN of a compound of Pb, Bi or Po can be far wider than the real one, as it is in PbTe and Bi₂Te₃.", "With spin–orbit coupling a gap in r²SCAN is usually too narrow, so it needn't be nearer the real one than the gap without."], "values": {"sites": {"Mg1": {"Vzz_1e21_V_per_m2": -2.0, "asymmetry": 0.42, "isotope": "25Mg", "quadrupole_coupling_size_MHz": 9.63, "highest_NQR_line_MHz": 2.8}, "Mg2": {"Vzz_1e21_V_per_m2": -0.75, "asymmetry": 0.74, "isotope": "25Mg", "quadrupole_coupling_size_MHz": 3.6, "highest_NQR_line_MHz": 0.994}, "Bi": {"Vzz_1e21_V_per_m2": -8.21, "asymmetry": 0.17, "Vzz_axis": "at 26° to its shortest bond (to Mg)", "isotope": "209Bi", "quadrupole_coupling_size_MHz": 83.8, "highest_NQR_line_MHz": 13.9}, "H": {"Vzz_1e21_V_per_m2": -0.5, "asymmetry": 0.27, "isotope": "2H", "quadrupole_coupling_size_MHz": 0.035, "highest_NQR_line_MHz": 0.028}}}, "structure": {"cell": {"a": 8.346, "b": 5.829, "c": 6.607}, "sites": [["Mg", "4a", 0, 0, 0], ["Mg", "4c", 0.1067, 0.25, 0.4411], ["Bi", "4c", 0.3036, 0.25, 0.8284], ["H", "4c", 0.4894, 0.25, 0.3171]], "relaxed_in": "r²SCAN", "starting_structure": "a calculated one from the Alexandria database"}, "ground_state": {"method": "r²SCAN", "program": "dft", "energy_above_hull_meV_per_atom": 30, "magnetic_order": "none"}, "notes_on_the_results": {"notes": ["By Löwdin's projections, Bi's p orbital along the axis of Vzz holds 1.65 electrons, and the two across it 1.62 each on average. These counts move charge from anions to cations, so they compare only between sites with like neighbours, and to about 0.03 electron. In our tests an imbalance of under 0.2 electron followed the gradient poorly."]}, "run_times": {"this_property": ["r²SCAN single point with electric field gradients (16 atoms, 120 k-points, 800 eV cutoff): 49 s on 4 vCPUs (Intel Xeon).", "r²SCAN single point (16 atoms, 120 k-points): 29 s on 4 vCPUs (Intel Xeon).", "Together these used 5.2 vCPU-minutes."]}}